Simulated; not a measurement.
{"material": "amorphous SiO₂/largely crystalline HfO₂ with an oxide layer of Th", "family": "dipole layers between amorphous silica and largely crystalline hafnia", "design": {"dopant": "Th", "codopant": null, "share": 50}, "added_cations_1e14_per_cm2": {"Th": 7.26}, "method": "Learned potentials made this structure. NEP89 quenched the two films, and PET-MAD relaxed them, and then, with every mass set to 25 u, melted the middle of the stack at 5000 K, held it at 3200 K for 4.5 ps, cooled it to 1400 K in 9 ps and then to 100 K, and relaxed it. r²SCAN at 500 eV (PAW, Γ point, dipole correction) then relaxed it for up to 12 steps, towards 0.12 eV/Å. Atoms tagged 0 stayed where the potentials put them, and those tagged 2 moved as one body. The undoped stacks' and crystalline oxides' values were calculated beforehand in the DFT code, with the same PAW files. A threshold shift is the vacuum step of a blank, which is the same stack with a layer of HfO₂, less this stack's.", "check_against_measurements": "This method missed its check: for six elements, differences between mean shifts were 0.32 V off, where 0.25 was allowed and predicting no change gives 0.44. That supports a large change's direction, and not its size. The other quantities are unchecked. No measured shift was compared for Th.", "limits": "There is no silicon channel, gate metal or fixed charge, and the layer was put at the interface by hand. The potentials have no explicit long-range electrostatics. PET-MAD's energies favour large dipoles more than r²SCAN's do, so it probably exaggerates differences between layers. The slab's free faces can set its gap. The melt's height is fixed by an assumed volume for each oxide, which the added thickness mostly repeats.", "note": "This is one small glass. Its step scatters from glass to glass by 0.6 to 1.2 V, depending on the layer, so only the mean of many is a prediction. A state's shares are as the DFT code divides it among the atoms, and another division would give other shares.", "zero_of_the_shifts": "The blank only adds HfO₂ to HfO₂, which should shift nothing, yet its vacuum step lies 0.26 ± 0.05 V from that of the stack with no layer, for an unknown cause. So the zero of these shifts is unsure by about that much, and those from the blank were mostly more negative than the measured ones.", "threshold_shift_of_all_cells_V": {"mean": -0.469, "standard_error": 0.066, "cells": 127, "mean_from_the_stack_with_no_layer": -0.197}, "r2SCAN": {"vacuum_step_hafnia_less_silica_eV": -1.522, "slab_gap_eV": 4.026, "highest_filled_state_shares": {"Si": 0.02, "O": 0.94, "Hf": 0.01, "Th": 0.03}, "lowest_empty_state_shares": {"Si": 0.0, "O": 0.43, "Hf": 0.57, "Th": 0.01}, "threshold_shift_V": 0.049, "largest_force_left_eV_per_angstrom": 0.092, "dopants": {"Th": {"effective_coordination_number": 5.39, "oxygen_bond_angstrom": 2.332, "share_of_its_oxygens_on_Si": 0.32, "share_of_its_oxygens_on_Hf": 0.61}}, "Si_O_Si_bridges": 42, "oxygens_on_one_Si": 12, "O_O_bonds": 0}, "structure_from_the_learned_potentials": {"cell_angstrom": [10.5, 10.5, 30.0], "elements": "Si Si O O O O O Si O O Si O O O Si O O O Si O O Si Si O O O O Si O O O O Si O Si O Si O Si O O O O O Si O Si Si Si O O Si Si O O O O O O Si O O O O O Si O Si Si O Si O O O O Hf O Hf Hf Hf O O O O O O Hf Hf Hf O O O Hf Hf Hf O O O O O Hf O O O O Hf Hf O O Hf O Hf O O O Hf Hf O O O Hf Hf O O Hf O Hf Hf O Hf O Hf O O O O O O O O O O O O Th O Th Th Th O Th O O O O O O O O O Th O O O O Th O Th", "tags": "000111010100000011001001000110110001111011011111100000000101101100010110222122122112112112122112112122221111222212121212121111222122111111112222111111111111111111111111", "positions_angstrom": [[7.484, 8.54, 6.322], [7.099, 0.85, 6.311], [1.597, 6.34, 5.98], [4.483, 5.494, 14.64], [5.347, 4.824, 12.269], [8.864, 8.313, 11.381], [4.735, 9.194, 8.989], [1.7, 9.249, 11.642], [6.748, 2.186, 5.444], [8.46, 0.172, 11.978], [2.865, 2.581, 6.447], [6.34, 3.605, 7.555], [8.898, 7.745, 6.369], [1.711, 3.65, 6.01], [1.023, 4.974, 6.622], [5.766, 0.5, 7.21], [3.128, 3.69, 13.364], [6.214, 2.67, 10.978], [5.43, 6.338, 6.086], [4.28, 2.982, 5.807], [3.984, 1.433, 10.28], [6.027, 9.98, 8.461], [9.657, 0.68, 8.141], [10.026, 2.491, 11.627], [5.428, 6.012, 7.701], [2.886, 7.628, 7.937], [1.308, 4.886, 8.224], [4.018, 5.037, 13.173], [1.394, 6.319, 10.441], [9.919, 5.189, 6.43], [6.426, 0.332, 9.796], [8.402, 6.415, 13.444], [6.574, 5.019, 8.338], [10.076, 2.051, 8.935], [5.82, 3.424, 6.014], [1.706, 2.83, 10.308], [5.528, 1.212, 10.809], [10.053, 1.501, 17.389], [1.474, 6.397, 12.041], [6.456, 7.503, 5.656], [5.34, 0.68, 12.322], [10.059, 4.518, 9.938], [7.07, 8.876, 7.87], [1.199, 7.929, 12.471], [5.509, 4.114, 10.832], [6.493, 4.991, 9.926], [9.675, 5.443, 13.802], [6.013, 0.342, 13.793], [9.313, 9.791, 10.892], [3.097, 2.569, 8.047], [2.08, 8.963, 5.851], [1.762, 10.338, 6.681], [2.645, 7.499, 6.332], [8.332, 1.097, 7.331], [2.472, 10.2, 8.125], [7.482, 9.965, 5.51], [10.321, 6.966, 8.38], [2.568, 8.796, 10.349], [4.007, 6.961, 5.643], [0.46, 5.726, 9.3], [2.558, 10.148, 12.64], [2.395, 1.121, 5.926], [9.242, 10.098, 9.286], [2.986, 6.091, 12.512], [0.201, 0.15, 7.01], [9.241, 6.435, 7.259], [7.943, 5.784, 7.95], [0.06, 2.963, 10.196], [3.154, 8.936, 8.859], [0.402, 10.087, 11.196], [3.164, 2.709, 9.636], [5.884, 4.93, 5.358], [5.611, 4.08, 22.625], [5.613, 7.581, 22.619], [8.138, 0.587, 22.82], [7.95, 7.66, 20.415], [8.136, 7.585, 22.816], [4.354, 0.58, 24.203], [6.154, 0.588, 20.392], [9.604, 4.083, 24.215], [2.884, 7.577, 22.81], [6.994, 5.955, 21.056], [7.233, 1.279, 14.267], [0.364, 0.593, 22.621], [5.683, 7.332, 16.451], [7.093, 7.779, 18.702], [4.356, 4.078, 24.208], [7.13, 8.804, 17.034], [0.619, 8.022, 19.903], [5.644, 2.332, 24.582], [9.455, 9.089, 20.196], [0.36, 4.081, 22.632], [9.604, 7.584, 24.204], [8.253, 8.516, 13.326], [1.364, 1.271, 16.756], [3.205, 2.326, 24.637], [9.62, 6.541, 20.101], [1.932, 9.937, 16.235], [0.396, 9.335, 24.566], [6.957, 2.407, 21.054], [1.773, 9.331, 23.098], [0.362, 7.579, 22.621], [2.888, 0.584, 22.812], [3.206, 9.328, 24.624], [2.958, 2.423, 15.892], [9.394, 0.312, 18.844], [6.209, 4.183, 20.327], [8.169, 4.202, 19.53], [8.455, 5.839, 24.636], [9.608, 0.584, 24.206], [5.615, 0.591, 22.623], [1.768, 2.331, 23.111], [3.382, 7.89, 18.972], [5.644, 9.332, 24.57], [5.081, 2.985, 19.164], [7.02, 5.833, 23.108], [2.379, 0.523, 20.099], [8.136, 4.084, 22.828], [4.476, 5.42, 20.308], [3.206, 5.833, 24.634], [3.729, 7.204, 20.742], [7.023, 9.335, 23.107], [9.032, 3.998, 14.136], [2.6, 1.757, 18.366], [9.817, 5.355, 18.341], [1.988, 6.274, 20.779], [4.353, 7.578, 24.198], [1.768, 5.828, 23.11], [8.457, 9.334, 24.634], [9.448, 3.434, 20.862], [0.395, 5.835, 24.582], [7.02, 2.334, 23.113], [0.393, 7.168, 18.042], [0.344, 4.191, 19.782], [2.08, 9.124, 21.004], [7.318, 0.485, 18.803], [2.089, 2.298, 20.958], [0.841, 4.394, 17.357], [9.716, 9.528, 14.178], [5.48, 10.024, 16.987], [8.456, 2.333, 24.642], [5.644, 5.832, 24.575], [0.396, 2.33, 24.585], [2.885, 4.08, 22.826], [4.96, 1.987, 17.024], [0.823, 1.607, 14.717], [9.289, 1.695, 13.531], [2.231, 4.947, 15.742], [6.858, 5.552, 15.508], [6.453, 9.289, 13.762], [0.044, 8.287, 15.93], [2.302, 7.184, 15.871], [6.846, 9.327, 21.036], [8.33, 5.478, 17.055], [0.378, 5.393, 12.682], [4.061, 3.989, 10.105], [9.08, 9.39, 17.32], [0.962, 10.089, 18.905], [8.078, 7.861, 15.483], [10.491, 6.097, 15.079], [3.781, 8.448, 16.854], [4.743, 0.756, 14.76], [4.318, 0.192, 19.864], [3.496, 4.744, 17.486], [9.637, 1.64, 20.327], [2.629, 4.033, 19.361], [6.083, 3.55, 16.212], [2.866, 1.502, 13.684]]}, "structure_after_r2SCAN": {"cell_angstrom": [10.5, 10.5, 30.0], "elements": "Si Si O O O O O Si O O Si O O O Si O O O Si O O Si Si O O O O Si O O O O Si O Si O Si O Si O O O O O Si O Si Si Si O O Si Si O O O O O O Si O O O O O Si O Si Si O Si O O O O Hf O Hf Hf Hf O O O O O O Hf Hf Hf O O O Hf Hf Hf O O O O O Hf O O O O Hf Hf O O Hf O Hf O O O Hf Hf O O O Hf Hf O O Hf O Hf Hf O Hf O Hf O O O O O O O O O O O O Th O Th Th Th O Th O O O O O O O O O Th O O O O Th O Th", "tags": "000111010100000011001001000110110001111011011111100000000101101100010110222122122112112112122112112122221111222212121212121111222122111111112222111111111111111111111111", "positions_angstrom": [[7.484, 8.54, 6.322], [7.099, 0.85, 6.311], [1.597, 6.34, 5.98], [4.641, 5.656, 14.572], [5.465, 4.84, 12.241], [8.973, 8.255, 11.344], [4.735, 9.194, 8.989], [1.722, 9.224, 11.654], [6.748, 2.186, 5.444], [8.487, 0.105, 11.96], [2.865, 2.581, 6.447], [6.34, 3.605, 7.555], [8.898, 7.745, 6.369], [1.711, 3.65, 6.01], [1.023, 4.974, 6.622], [5.766, 0.5, 7.21], [3.271, 3.795, 13.393], [6.234, 2.659, 10.952], [5.43, 6.338, 6.086], [4.28, 2.982, 5.807], [3.989, 1.44, 10.3], [6.027, 9.98, 8.461], [9.657, 0.68, 8.141], [10.048, 2.448, 11.619], [5.428, 6.012, 7.701], [2.886, 7.628, 7.937], [1.308, 4.886, 8.224], [4.153, 5.137, 13.138], [1.452, 6.314, 10.398], [9.919, 5.189, 6.43], [6.444, 0.329, 9.785], [8.639, 6.396, 13.46], [6.574, 5.019, 8.338], [10.076, 2.051, 8.935], [5.82, 3.424, 6.014], [1.723, 2.838, 10.308], [5.546, 1.206, 10.795], [10.265, 1.405, 17.419], [1.578, 6.373, 11.994], [6.456, 7.503, 5.656], [5.369, 0.66, 12.3], [10.072, 4.514, 9.949], [7.07, 8.876, 7.87], [1.233, 7.883, 12.464], [5.553, 4.112, 10.813], [6.533, 4.992, 9.918], [9.869, 5.356, 13.781], [6.034, 0.218, 13.76], [9.364, 9.747, 10.872], [3.097, 2.569, 8.047], [2.08, 8.963, 5.851], [1.762, 10.338, 6.681], [2.645, 7.499, 6.332], [8.332, 1.097, 7.331], [2.472, 10.2, 8.125], [7.482, 9.965, 5.51], [10.321, 6.966, 8.38], [2.586, 8.788, 10.353], [4.007, 6.961, 5.643], [0.462, 5.725, 9.302], [2.587, 10.1, 12.667], [2.395, 1.121, 5.926], [9.266, 10.082, 9.274], [3.123, 6.152, 12.415], [0.201, 0.15, 7.01], [9.241, 6.435, 7.259], [7.943, 5.784, 7.95], [0.069, 2.956, 10.2], [3.154, 8.936, 8.859], [0.443, 10.085, 11.194], [3.176, 2.717, 9.635], [5.884, 4.93, 5.358], [5.804, 3.886, 22.528], [5.806, 7.386, 22.521], [8.332, 0.392, 22.722], [8.152, 7.482, 20.333], [8.329, 7.39, 22.719], [4.548, 0.386, 24.105], [6.365, 0.404, 20.277], [9.797, 3.888, 24.117], [3.078, 7.383, 22.712], [7.191, 5.766, 20.97], [7.235, 1.158, 14.273], [0.557, 0.399, 22.523], [5.856, 7.42, 16.454], [7.357, 7.652, 18.615], [4.549, 3.884, 24.11], [7.335, 8.849, 17.068], [0.817, 7.833, 19.84], [5.838, 2.138, 24.485], [9.658, 8.902, 20.192], [0.553, 3.886, 22.534], [9.798, 7.389, 24.106], [8.369, 8.503, 13.303], [1.501, 1.28, 16.595], [3.398, 2.132, 24.539], [9.806, 6.344, 20.022], [1.977, 9.909, 16.172], [0.589, 9.14, 24.468], [7.159, 2.22, 20.961], [1.966, 9.136, 23.0], [0.555, 7.385, 22.523], [3.082, 0.389, 22.714], [3.399, 9.134, 24.526], [3.097, 2.383, 15.72], [9.664, 0.128, 18.839], [6.388, 4.002, 20.229], [8.329, 4.033, 19.409], [8.648, 5.644, 24.538], [9.801, 0.39, 24.108], [5.808, 0.396, 22.526], [1.962, 2.136, 23.013], [3.694, 7.755, 18.85], [5.837, 9.137, 24.472], [5.33, 2.74, 19.082], [7.214, 5.638, 23.01], [2.612, 0.318, 19.985], [8.329, 3.889, 22.731], [4.65, 5.22, 20.21], [3.399, 5.639, 24.536], [3.93, 7.047, 20.61], [7.216, 9.14, 23.009], [9.187, 3.928, 14.088], [2.785, 1.563, 18.238], [10.017, 5.218, 18.243], [2.177, 6.116, 20.639], [4.546, 7.383, 24.1], [1.961, 5.633, 23.013], [8.65, 9.139, 24.537], [9.596, 3.3, 20.764], [0.588, 5.641, 24.484], [7.214, 2.14, 23.015], [0.574, 7.023, 17.969], [0.52, 4.015, 19.711], [2.347, 8.915, 20.924], [7.587, 0.172, 18.74], [2.327, 2.095, 20.85], [1.105, 4.246, 17.317], [9.819, 9.548, 14.133], [5.69, 10.084, 16.958], [8.65, 2.138, 24.544], [5.837, 5.637, 24.477], [0.59, 2.136, 24.487], [3.078, 3.885, 22.728], [5.12, 2.09, 16.862], [0.933, 1.604, 14.569], [9.338, 1.615, 13.526], [2.481, 4.921, 15.719], [7.026, 5.657, 15.459], [6.494, 9.179, 13.634], [0.226, 8.209, 15.86], [2.501, 7.177, 15.9], [7.018, 9.138, 20.955], [8.568, 5.435, 16.956], [0.549, 5.302, 12.629], [4.094, 3.987, 10.104], [9.346, 9.285, 17.271], [1.16, 9.837, 18.907], [8.206, 7.905, 15.432], [10.749, 5.965, 15.036], [3.973, 8.576, 16.749], [4.719, 0.555, 14.689], [4.534, -0.022, 19.771], [3.782, 4.36, 17.408], [9.821, 1.493, 20.3], [2.781, 3.842, 19.31], [6.298, 3.62, 16.046], [2.975, 1.53, 13.53]]}, "run_times": ["melt and quench of 2 cells with the learned potential PET-MAD, 64 runs (168 atoms): 2,776 to 5,001 s each on 4 vCPUs (AMD EPYC, Intel Xeon).", "r²SCAN relaxation, 127 runs (168 atoms): 162 to 802 s each on 16 vCPUs (AMD EPYC, Intel Xeon).", "HSE06 single point, 4 runs (168 atoms): 509 to 933 s each on 16 vCPUs (AMD EPYC, Intel Xeon)."]}